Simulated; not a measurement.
{"formula": "BaNiAuSn2", "space_group": "P4/nmm", "property": "orbital make-up of the electronic states", "method": {"name": "r²SCAN, with Löwdin's projections of the states", "program": "our DFT code", "known_error": "In our tests on 61 crystals, our DFT code and VASP agreed within 0.05 eV on a centre and 1 point on a share nine times in ten, but another choice of orbitals often changes a share by 10 to 60% of itself, and typically moves a centre by 0.1 eV, or by 0.3 for an early metal's d and 0.7 for a metal's p."}, "notes": ["Our DFT code projects the states on free atoms' orbitals, made orthogonal by Löwdin's method, and our own script averages over energy, so counts and shares are approximate.", "A shell's centre is the mean energy of the middle 80% of its filled states, over all its element's atoms, and its marks are the means around their 10% and 90% points. Its count includes its share of the bonds, so a formally empty shell has one too.", "Energies are from the Fermi level, and states are counted down to −12 eV, or −17 for Ba 5p, Sn 5s and Sn 5p. A shell may have gaps between its marks, so its centre is a mean and needn't be a level. Weight in a distant band can pull a mark far out, and the centre too.", "Densities of states are of both spins, and are converged to about 5%, except beside narrow peaks and in dips. Those at the Fermi level are averaged over about 0.1 eV, so beside a steep edge they take in its tail.", "The rest of the states lies in shells that aren't named, such as most elements' outer s, or in no orbital, as between the atoms. Most metals' empty p shells aren't projected on, so their neighbours' counts and shares take in part of that weight.", "The empty d shell of Ba is projected on for the shares, and not for the counts.", "The d shell of Ba is wide enough to take in part of the neighbours' states, so its weight at the Fermi level can be too high.", "These states are calculated without spin–orbit coupling, which would split Au 5d, Ba 5p and Sn 5p."], "structure": {"origin_choice": 2, "cell": {"a": 4.744, "c": 10.603}, "sites": [["Ba", "2c", 0.25, 0.25, 0.2476], ["Ni", "2c", 0.25, 0.25, 0.6108], ["Au", "2a", 0.75, 0.25, 0], ["Sn", "2b", 0.75, 0.25, 0.5], ["Sn", "2c", 0.25, 0.25, 0.8546]], "relaxed_in": "r²SCAN", "starting_structure": "a calculated one from the Open Quantum Materials Database"}, "values": {"filled_shells": {"Ba 5p": {"electrons_per_atom": 6.0, "centre_eV": -13.3, "lower_mark_eV": -13.4, "upper_mark_eV": -12.3}, "Ni 3d": {"electrons_per_atom": 9.0, "centre_eV": -1.61, "lower_mark_eV": -2.5, "upper_mark_eV": -0.9}, "Au 5d": {"electrons_per_atom": 9.7, "centre_eV": -4.59, "lower_mark_eV": -5.5, "upper_mark_eV": -3.4}, "Sn 5s": {"electrons_per_atom": 1.6, "centre_eV": -7.29, "lower_mark_eV": -9.0, "upper_mark_eV": -2.8}, "Sn 5p": {"electrons_per_atom": 3.1, "centre_eV": -2.54, "lower_mark_eV": -6.2, "upper_mark_eV": -0.4}}, "states_at_the_fermi_level_per_eV_per_atom": 0.52, "mean_states_per_eV_per_atom_in_ranges_from_the_fermi_level": {"−1.5 to 0 eV": 0.9, "−0.3 to 0 eV": 0.54, "0 to 0.3 eV": 0.47, "0 to 1.5 eV": 0.38}, "shares_at_the_fermi_level_percent": {"Sn 5p": 42, "Ni 3d": 21, "Ba 5d": 21, "Au 5d": 5, "Sn 5s": 4, "the rest": 8}, "states_at_the_fermi_level_per_eV_per_atom_of_its_element": {"Ba 5d": 0.53, "Ni 3d": 0.55, "Au 5d": 0.12, "Sn 5s": 0.046, "Sn 5p": 0.54}}, "ground_state": {"method": "r²SCAN", "program": "our DFT code", "energy_above_hull_meV_per_atom": 70, "magnetic_order": "none"}, "notes_on_the_results": {"notes": ["Within 1.5 eV of the Fermi level the density of states, per eV and atom and averaged over about 0.1 eV, is highest (3.03) at the lower end of that range. Within 1.5 eV of the Fermi level it is lowest (0.23) at +1.45 eV."]}, "run_times": {"this_property": ["Our DFT code, r²SCAN single point with density of states, 2 runs (10 atoms, 256 k-points, 1,372-point k-mesh for the density of states): 15 to 22 s each on 16 vCPUs (AMD EPYC).", "Of these, the runs added for the analysis of the shells (methods run: r²SCAN) used 5.9 vCPU-minutes.", "Of these, the runs added for the analysis of the Fermi level (methods run: r²SCAN) used 4.0 vCPU-minutes.", "A calculation may also rest on runs that weren't added for it."]}}